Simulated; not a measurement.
{"formula": "MgIr", "space_group": "Pm-3m", "property": "orbital make-up of the electronic states", "method": {"name": "r²SCAN, with Löwdin's projections of the states", "program": "our DFT code", "known_error": "In our tests on 61 crystals, our DFT code and VASP agreed within 0.05 eV on a centre and 1 point on a share nine times in ten, but another choice of orbitals often changes a share by 10 to 60% of itself, and typically moves a centre by 0.1 eV, or by 0.3 for an early metal's d and 0.7 for a metal's p."}, "notes": ["Our DFT code projects the states on free atoms' orbitals, made orthogonal by Löwdin's method, and our own script averages over energy, so counts and shares are approximate.", "A shell's centre is the mean energy of the middle 80% of its filled states, over all its element's atoms, and its marks are the means around their 10% and 90% points. Its count includes its share of the bonds, so a formally empty shell has one too.", "Energies are from the Fermi level, and states are counted down to −12 eV. A shell may have gaps between its marks, so its centre is a mean and needn't be a level. Weight in a distant band can pull a mark far out, and the centre too.", "Densities of states are of both spins, and are converged to about 5%, except beside narrow peaks and in dips. Those at the Fermi level are averaged over about 0.1 eV, so beside a steep edge they take in its tail.", "The rest of the states lies in shells that aren't named, such as most elements' outer s, or in no orbital, as between the atoms. Most metals' empty p shells aren't projected on, so their neighbours' counts and shares take in part of that weight.", "These states are calculated without spin–orbit coupling, which would split Ir 5d."], "caution": "The crystal's structure or ground state is in some doubt; see the notes after the results.", "values": {"filled_shells": {"Ir 5d": {"electrons_per_atom": 8.5, "centre_eV": -1.95, "lower_mark_eV": -3.8, "upper_mark_eV": -0.5}}, "states_at_the_fermi_level_per_eV_per_atom": 0.75, "mean_states_per_eV_per_atom_in_ranges_from_the_fermi_level": {"−1.5 to 0 eV": 1.35, "−0.3 to 0 eV": 1.01, "0 to 0.3 eV": 0.48, "0 to 1.5 eV": 0.27}, "shares_at_the_fermi_level_percent": {"Ir 5d": 78, "the rest": 22}, "states_at_the_fermi_level_per_eV_per_atom_of_its_element": {"Ir 5d": 1.17}}, "structure": {"cell": {"a": 3.09}, "sites": [["Mg", "1a", 0, 0, 0], ["Ir", "1b", 0.5, 0.5, 0.5]], "relaxed_in": "r²SCAN", "starting_structure": "a calculated one from the Open Quantum Materials Database"}, "ground_state": {"method": "r²SCAN", "program": "our DFT code", "energy_above_hull_meV_per_atom": 107, "magnetic_order": "none"}, "notes_on_the_results": {"notes": ["Within 1.5 eV of the Fermi level the density of states, per eV and atom and averaged over about 0.1 eV, is highest (1.90) at −0.95 eV. It stays above half of that from −1.88 to −0.08 eV, which reaches beyond those 1.5 eV. Within 1.5 eV of the Fermi level it is lowest (0.11) at the upper end of that range.", "The remaining notes are on the crystal's structure and ground state.", "The crystal lies 107 meV per atom above another structure of this formula, one from the Materials Project in space group Cmce."]}, "run_times": {"this_property": ["Our DFT code, r²SCAN single point with density of states (2 atoms, 12×12×12 k-mesh, 21×21×21 k-mesh for the density of states): 7 s on 4 vCPUs (Intel Xeon)."]}}